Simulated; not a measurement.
{"formula": "BiMoO4", "space_group": "Pnc2", "property": "relaxed structure and formation energy", "method": {"name": "r²SCAN+U (U = 2.7 eV on Mo)", "program": "dft", "known_error": "On oxides and halides with a U in our tests, it missed measured formation enthalpies by 0.03 eV per atom and volumes by 1% on average. Its competing phases and elements may have used any of our builds. Put on one zero, their energies agreed within 0.13 meV per atom in nine of ten, but about one magnetic run in fifty ended in another state."}, "notes": ["A learned potential took the relaxation's first steps, and DFT finished it. No distortion of lower symmetry was looked for, except any that an order of spins or orbitals brings, so the crystal may be unstable against one.", "The values with spin–orbit coupling rest on a further run, with no atom moved and the spins started along c. All the others leave it out. In our tests on four compounds of Pb, formation energies lay 0.12 eV per atom below measured enthalpies on average without the coupling, and 0.03 below with it.", "The hull is built from a list of measured and predicted phases of these elements, in the same method. Most of those were relaxed by a learned potential and then loosely by DFT, which in a few left the potential's cell as it was.", "The energies of the metals with a U, and of O₂, F₂ and Cl₂, each have a shift that is fitted to measured formation enthalpies.", "A label such as O1 counts that element's sites, in the structure's order.", "The formation energy is relative to rhombohedral Bi, Mo's fitted energy and O₂'s fitted energy.", "Our list of phases has no other structure of this formula, so none was compared.", "Its gap is called direct or indirect in the zone of the magnetic cell, which is twice as large as the crystal's primitive cell and folds its bands.", "The gap in r²SCAN+U may be too narrow, but a U on Mo or W can also open a gap in a crystal that is really a metal.", "r²SCAN+U can choose the wrong magnetic order, or give one to a crystal that really has none.", "A U can give moments to a compound with one d electron that really has none, as it does the metal SrVO₃, and VO₂, whose ions really pair."], "caution": "Some of these results are doubtful; see the notes after them.", "values": {"formation_energy_eV_per_atom": -1.726, "energy_above_hull_meV_per_atom": 75, "band_gap_eV": 0.94, "gap_is_direct": false, "least_direct_gap_eV": 1.08, "density_g_per_cm3": 7.78, "volume_Å3_per_atom": 13.12, "magnetic_order": "antiferromagnetic", "kind_of_order_is_decided_in_this_method": true, "net_moment_μB_per_formula_unit": 0.0, "formation_energy_with_spin_orbit_eV_per_atom": -1.639, "band_gap_with_spin_orbit_eV": 0.81, "dimensions_of_bonding": 3, "is_polar": true, "nearest_neighbours_Å": {"Mo–O": 1.84, "Bi–O": 2.31}, "neighbours": {"Bi": "8 O (6 at 2.31 to 2.44 and 2 at 2.80 Å)", "Mo": "6 O (2 at 1.84, 2 at 1.91 and 2 at 2.40 Å)", "O1": "1 Mo at 1.84 Å and 2 Bi at 2.31 and 2.35 Å", "O2": "2 Mo at 1.91 and 2.40 Å and 2 Bi at 2.44 and 2.80 Å"}, "shortest_distances_of_other_pairs_Å": {"Bi–Mo": 3.58, "Bi–Bi": 3.89, "Mo–Mo": 3.89}, "lowest_mixture_of_other_formulas": [{"formula": "Bi2MoO6", "space_group": "Pca2_1", "share_of_atoms": 0.75, "formation_energy_eV_per_atom": -1.717, "structure_is_from": "the Materials Project"}, {"formula": "MoO2", "space_group": "P4_2/mnm", "share_of_atoms": 0.25, "formation_energy_eV_per_atom": -2.052, "structure_is_from": "the Materials Project"}], "energy_above_that_mixture_meV_per_atom": 75}, "structure": {"cell": {"a": 5.202, "b": 5.437, "c": 5.565}, "sites": [["Bi", "2a", 0, 0, 0], ["Mo", "2b", 0.5, 0, 0.442], ["O", "4c", 0.2126, 0.1602, 0.3287], ["O", "4c", 0.3231, 0.7165, 0.1565]], "relaxed_in": "r²SCAN+U (U = 2.7 eV on Mo)", "before_relaxation": {"source": "a calculated one from the Alexandria database", "space_group": "Pnc2", "cell": {"a": 5.33, "b": 5.405, "c": 5.713}, "sites": [["Bi", "2a", 0, 0, 0], ["Mo", "2b", 0.5, 0, 0.417], ["O", "4c", 0.2058, 0.1644, 0.3225], ["O", "4c", 0.3365, 0.7315, 0.1366]]}}, "notes_on_the_results": {"notes": ["Through its 8 O, Bi shares edges with 4 Bi and 4 Mo, and corners with 4 Mo. Through its 6 O, Mo shares edges with 4 Bi, and corners with 4 Bi and 4 Mo (Mo–O–Mo 129°).", "In its magnetic order, a distortion strains the crystal by up to 0.2% and shifts atoms by up to 0.01 Å, which is averaged out in the structure that is given.", "Occupations of the d shells' natural orbitals, out of 1 for each spin, with U = 2.7 eV on Mo: Mo, majority 0.96, 0.40, 0.36, 0.35, 0.34 and minority 0.37, 0.35, 0.32, 0.30, 0.22.", "The electrons with a U may settle in several states, and this is the lowest that a search found in this cell."]}, "run_times": {"relaxation_and_ground_state": ["The learned potential PET-MAD, first guess at the structure, which DFT may not use (12 atoms): 13 s on 4 vCPUs (AMD EPYC).", "r²SCAN+U single point, 10 runs: from 10 s (12 atoms, 108 k-points, light settings) to 41 s (12 atoms, 256 k-points, spin-polarised) on 4 vCPUs (AMD EPYC), summing to 3.7 min.", "r²SCAN+U single point, 10 runs (24 atoms, spin-polarised): from 11 s (4×4×4 k-mesh, light settings) to 45 s (128 k-points) on 16 vCPUs (AMD EPYC), summing to 3.2 min.", "r²SCAN+U search for the lowest filling of the orbitals, 2 runs (spin-polarised, light settings): 25 s (24 atoms, 8 k-points) and 63 s (12 atoms, 3×3×3 k-mesh) on 4 vCPUs (AMD EPYC).", "r²SCAN+U relaxation, 3 runs (spin-polarised): from 20 s (24 atoms, 36 k-points, 6 steps) to 41 s (24 atoms, 64 k-points, 7 steps) on 16 vCPUs (AMD EPYC), summing to 91 s.", "r²SCAN+U single point with band energies, 4 runs (24 atoms, spin-polarised): from 14 s (48 k-points, bands at 16 k-points) to 2.5 min (128 k-points, bands at 150 k-points) on 16 vCPUs (AMD EPYC), summing to 4.3 min.", "r²SCAN+U+SOC single point with band energies, 2 runs (24 atoms, 48 k-points): 3.1 min (bands at 16 k-points) and 19 min (with a search for the band edges over many further k-points) on 16 vCPUs (AMD EPYC).", "Together these used 8.6 vCPU-hours."]}}